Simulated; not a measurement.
{"step": "RuF5* + H* → RuF4* + HF*", "covered_by": "H*, 10 in the cell, or 10.3 a nm²", "face": "CsCl-type RuSi(110)", "about": "Part of a network of reactions for the thermal atomic layer deposition of RuSi on itself. The slab was cut from the crystal at rev-vdW-DF2's lattice (a = 2.931 Å), and is 6.3 Å thick, with its lowest 50% of atoms held and Ru and Si outermost. In rev-vdW-DF2 it had the lowest surface energy of 8 endings of 5 low-index faces that aren't polar, each in its smallest cell, at chemical potentials midway between those of the film's equilibria with its two neighbouring solids. In rev-vdW-DF2's tests of this slab with Cl, CO and an adatom, a finer k-mesh than the energies' moved an energy of adsorption by up to 0.03 eV (1.5%), a wider cell (where the site was the same) by 0.02 eV (1.1%), and more held layers by 0.04 eV (2.2%), where the percentages are of those energies' mean size. The film is taken to be this form of the crystal, though it may grow in another, or be amorphous.", "method": "Plane-wave PAW DFT in our DFT code. rev-vdW-DF2 made the structures and vibrations, from starts that learned potentials proposed, and r²SCAN+rVV10, optB88-vdW and RPBE are single points on those structures. optB88-vdW is close kin to rev-vdW-DF2, so their agreement shows little. RPBE has no dispersion, so it binds large fragments too weakly, to the slab and to each other. A star marks what is adsorbed. Energies are electronic, with no zero-point energy unless they say so. PET-MAD ran with D3 dispersion. The slab is Ru32Si32, with its lowest 32 atoms held, in a cell of 0.97 nm² by 22.5 Å, with a dipole correction. Its k-mesh is 2×2 shifted for structures and 3×3 for energies, which are extrapolated from a Gaussian smearing of 0.2 eV. Each energy had a search for lower electronic states. rev-vdW-DF2's also tested for a magnet, and the other methods have spin only where it found one. In a bond or a structure the slab's atoms are marked (s) and the layer's (l), and z is from the slab's highest atom under the layer alone. Atoms count as bonded within 1.22 times the sum of their covalent radii plus 0.1 Å, and hollows of different stacking aren't told apart. Wavenumbers are with the slab held still, so by the reduced mass the stretch of a bond to one of its atoms is too low, by up to about half where that atom is much the lighter. The layer is held still too, so the stretch of a heavy atom's bond to one of its light atoms can be several times too low. The layer's copies are spectators, and whatever the equation names is added to them. Every structure has that same count, which stay whole on the slab but are arranged anew, and its energy is taken against the layer alone, as its own search arranged it, which needn't be the lowest way. What is added can squeeze the spectators into the rest of a small cell, which can cost more than on a wide face at this coverage. Only a metal atom that is added, bare or in a complex, may bond to spectators, and not if one of its ligands is their like. Any other bond to one counts as another species, and so as another step. Whether such a layer would form, or last at a process's temperature, isn't tested here. Each reactant and product is at its lowest found, in a cell of its own with the whole layer. But RuF5* was sought by landing the free molecule, so a lower form may lie behind a barrier. A path may pass through such a form, and the values still count from the given one.", "the_layer_alone_in_rev-vdW-DF2": {"copies_by_their_bonds": {"H to 1 Ru": 10}}, "search": "The learned potential PET-MAD began 36 scans and 80 guesses with the bonds half made, tried tops in 48 further arrangements of the spectators, and refined the lowest. Another search began from a low pose of RuF5* that DFT had relaxed. DFT tried only the lowest few paths, and a lower one may exist. Moves between sites, of the spectators too, are taken to be faster than the step.", "known_errors": ["Against 15 barriers of small molecules on Ru, Rh, Ir and NiAl, derived from measurements (three are those of functionals that match molecular beams, one of them RPBE), the mean absolute error was 0.41 eV (46% of the mean size) in rev-vdW-DF2, 0.50 (55%) in r²SCAN+rVV10, 0.35 (39%) in optB88-vdW and 0.16 (18%) in RPBE. On average rev-vdW-DF2 put the 7 from the gas 0.56 eV (77%) too low, the 5 splittings on the surface 0.29 eV (31%) too low and the 3 recombinations 0.28 eV (22%) too high. In rev-vdW-DF2, 29 differences between them of over 0.2 eV (0.87 on average) were 58% off, and 86% had the right sign. So rev-vdW-DF2 missed our pass mark (0.2 eV and 25%, with differences under 50% off and 85% right in sign). RPBE met it. Trends between faces are barely tested. No measured case had a halogen, a precursor or a large ligand, or was on Mo or a silicide.", "In all 26 whole reactions that were checked against tabulated enthalpies (of metal halides, carbonyls and RuO₄), all four methods put the way from the gaseous precursor to the film too far uphill, by a mean 1.6 to 1.9 eV a molecule (47% to 57% of the mean size). Their spread doesn't show this error, and how it's shared among the steps is unknown.", "That check is of clean faces. Among spectators only two values were checked, water's binding among O on Ru and CO's barrier to burning among O on Rh (with 0.44 of a layer, against the measured 0.5), and the mean absolute error was 0.18 eV (20% of the mean size) in rev-vdW-DF2, 0.33 (37%) in r²SCAN+rVV10, 0.18 (21%) in optB88-vdW and 0.27 (30%) in RPBE. These are too few for a pass.", "A lower arrangement may exist. A fragment that is no step's reactant has seldom had such a start.", "Of 161 random states and tops on covered faces, a search twice as long from another seed found one lower by over 0.1 eV for 29 (18%), by 1.12 eV at most, and only a higher one for 25. It found one for 1 of the 2 that had none.", "In 14 random cases with no spin in the narrower cells, VASP's r²SCAN+rVV10 gave the saddles' heights over their two ends within 0.008 eV of this program's on average (1.0% of their mean size), and 0.04 eV at worst."], "outcome": "The top is a saddle that was converged on DFT's forces, with a negative curvature along its mode. DFT relaxations from its two sides gave the structures before and after it. Those could stop at 0.05 eV/Å, so either may be a shelf and no true minimum.", "top_above_the_reactants_eV": {"covered": {"rev-vdW-DF2": 2.4, "r²SCAN+rVV10": 2.69, "optB88-vdW": 2.79, "RPBE": 2.74, "range": "0.39 eV, 15% of their mean size (0.39 eV without RPBE)"}}, "rates": {"about": "By transition-state theory, at kT/h over the highest in free energy of the top and the two sides, with no tunnelling, diffusion or count of equivalent paths. Where two fragments meet, a constant is per site, and is to be multiplied by both coverages. The adsorbate's atoms vibrate harmonically on a rigid slab, with imaginary modes and those under 50 cm⁻¹ raised to that, which understates the entropy of what is loosely bound. They leave out the layer's own vibrations and the entropy of its arrangements. The products apart have no energy here, so no rise to them is counted.", "°C": [200, 300, 400], "forward": {"rev-vdW-DF2_zero_point_change_to_the_top_eV": -0.05, "rev-vdW-DF2_prefactor_over_the_top_at_300_°C_per_s": "6.5e+11", "log10_rate_constant_per_s": {"rev-vdW-DF2": [-13.2, -8.9, -5.8], "r²SCAN+rVV10": [-16.4, -11.4, -8.0], "optB88-vdW": [-17.4, -12.3, -8.7], "RPBE": [-16.9, -11.9, -8.3], "range": [4.2, 3.4, 2.9], "range_without_RPBE": [4.2, 3.4, 2.9]}}}, "in_rev-vdW-DF2": {"apart": {"RuF5*": "Ru to 1 Ru; F to 1 Si (×4)", "H*": "H to 1 Ru"}, "along_the_path": {"before": {"eV_against_the_top_on_the_structures_mesh": -0.45, "parting_Ru1–F2_Å": 2.09, "forming_F2–H7_Å": 2.13, "bonded": "Ru to 1 Ru and 2 Si; F to 1 Ru (×3); F to 1 Si; H to 2 Ru"}, "top": {"eV_against_the_top_on_the_structures_mesh": 0.0, "parting_Ru1–F2_Å": 2.29, "forming_F2–H7_Å": 1.27, "bonded": "Ru to 1 Ru and 2 Si; F to 1 Ru (×3); F to 1 Si; H to 1 Ru"}, "after": {"eV_against_the_top_on_the_structures_mesh": -1.99, "parting_Ru1–F2_Å": 3.51, "forming_F2–H7_Å": 1.03, "bonded": "Ru to 1 Ru and 2 Si; F to 1 Ru (×3); F to 1 Si"}}, "at_the_top": {"bonds_to_the_slab_Å": {"Ru1–Si(s)": [2.45, 2.45], "Ru1–Ru(s)": [2.74], "F2–Ru(s)": [2.37], "F4–Ru(s)": [2.23], "F5–Ru(s)": [2.36], "F6–Si(s)": [1.73], "H7–Ru(s)": [1.93]}, "own_bonds_Å": {"Ru1–F2": 2.29, "Ru1–F3": 1.9, "Ru1–F4": 1.98, "Ru1–F5": 2.06, "Ru1–F6": 2.12}, "bader_charge_e": -1.82, "bader_charges_e": {"Ru1": 1.05, "F2": -0.64, "F3": -0.56, "F4": -0.59, "F5": -0.63, "F6": -0.77, "H7": 0.31}, "work_function_eV": {"the_layer_alone": 5.34, "with_it": 6.26}, "wavenumbers_cm-1": "991i 75 81 128 156 162 196 221 227 230 245 265 269 331 342 411 486 495 598 849 964", "to_the_nearest_spectators_Å": ["H7–H(l) 1.89", "H7–H(l) 1.95", "F5–H(l) 2.24"], "structure_Å": "Ru1 0.00 0.00 2.06; F2 1.57 -1.67 2.10; F3 0.35 0.14 3.93; F4 -1.69 1.05 2.02; F5 0.77 1.90 1.83; F6 -1.06 -1.78 2.53; H7 1.02 -2.61 1.43; Si(s) 1.05 0.45 -0.10; Si(s) -1.02 -1.83 0.79; Ru(s) -1.49 0.62 -0.16; Ru(s) 2.16 -1.76 -0.19; Ru(s) 0.12 2.99 -0.16; Ru(s) 0.28 -3.86 0.16; H(l) 1.14 -4.49 1.39; H(l) -0.46 -3.87 1.58; H(l) 2.80 1.09 1.36"}}, "doubts": ["Some of these results are doubtful; see the notes after them."], "notes_on_the_results": {"doubts": ["On PET-MAD 8 of 56 starts of RuF5* broke up, so it may split where it reaches the slab, as most of those starts put it in a ready hole in the layer. Its state is only the lowest that stayed whole.", "In rev-vdW-DF2 1 of 5 starts of RuF5* on the clean face didn't stay as they were. The lowest of those became RuF4* + F*, 0.22 eV below the given state, which may be short-lived.", "In rev-vdW-DF2 1 of 5 starts of H* didn't stay as they were. The lowest of those bonded to a spectator, or changed or pushed off one, 0.05 eV below the given state, which may be short-lived.", "The top, with the layer, moves an atom of the slab by about 1.02 Å, so it doesn't simply lie on the face as that was cut."]}, "run_times": ["a search for a fragment's layers with the learned potential PET-MAD (87 atoms): 1,477 s on 16 vCPUs (AMD EPYC).", "anneals by molecular dynamics, and relaxations with a learned potential, and not DFT (74 atoms): 25 s on one shared H100.", "relaxations with a learned potential, and not DFT (74 atoms): 1 s on one shared H100.", "rev-vdW-DF2 relaxation of a slab in our DFT code, 5 runs (74 atoms): 36 to 129 s each on 16 vCPUs (AMD EPYC, Intel Xeon).", "rev-vdW-DF2 single point on a slab in our DFT code, with a search for lower electronic states, 3 runs (74 to 81 atoms): 20 to 263 s each on 16 vCPUs (AMD EPYC, Intel Xeon).", "a search for a fragment's poses with the learned potential PET-MAD (70 atoms): 726 s on 16 vCPUs (Intel Xeon).", "a search for a step's saddles with the learned potential PET-MAD, 3 runs (71 to 81 atoms): 2,578 to 5,549 s each on 16 vCPUs (AMD EPYC, Intel Xeon).", "a search for a fragment's poses among spectators with the learned potential PET-MAD (80 atoms): 531 s on 16 vCPUs (AMD EPYC).", "rev-vdW-DF2 search for a saddle and its ends in our DFT code, with the learned potential PET-MAD choosing the steps, 2 runs (81 atoms): 1,007 to 2,032 s each on 16 vCPUs (Intel Xeon).", "r²SCAN+rVV10 single point on a slab in our DFT code, with a search for lower electronic states, 2 runs (74 to 81 atoms): 94 to 358 s each on 16 vCPUs (AMD EPYC, Intel Xeon).", "optB88-vdW single point on a slab in our DFT code, with a search for lower electronic states, 2 runs (74 to 81 atoms): 44 to 58 s each on 16 vCPUs (AMD EPYC, Intel Xeon).", "RPBE single point on a slab in our DFT code, with a search for lower electronic states, 2 runs (74 to 81 atoms): 21 to 32 s each on 16 vCPUs (AMD EPYC, Intel Xeon).", "rev-vdW-DF2 force constants of an adsorbate by finite differences in our DFT code, 2 runs (81 atoms): 204 to 467 s each on 16 vCPUs (AMD EPYC, Intel Xeon)."]}